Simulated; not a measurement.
{"formula": "TlNpI6", "space_group": "C2/m", "property": "relaxed structure and formation energy", "method": {"name": "r²SCAN+rVV10", "program": "dft", "known_error": "On compounds of Pa to Cm in our tests, with or without rVV10, it missed over 50 measured formation enthalpies by 0.07 to 0.08 eV per atom and 147 volumes by 2.2% on average."}, "notes": ["A learned potential took the relaxation's first steps, and DFT finished it. No distortion of lower symmetry was looked for, except any that an order of spins or orbitals brings, so the crystal may be unstable against one.", "The hull is built from a list of measured and predicted phases of these elements, in the same method. Most of those were relaxed by a learned potential and then loosely by DFT, which in a few left the potential's cell as it was.", "In our tests the cohesive energies of Th to Cm missed by up to 1 eV per atom.", "Without spin–orbit coupling, which lowers free atoms of Tl, Pb, Bi and Po, the cohesive energy is too high.", "A label such as I1 counts that element's sites, in the structure's order.", "The formation energy is relative to hcp Tl, α-Np and solid I₂.", "Our list of phases has no other structure of this formula, so none was compared.", "A partly filled 5f shell has several states in r²SCAN, and a calculation can end in one that is up to 0.1 eV per atom above the lowest, with another gap and another ranking of the magnetic orders.", "The moments on neptunium are the spins alone, without the orbital moment, which opposes the spin and is usually as large or larger. The real moments on neptunium, and their order, may be quite different, or they may vanish.", "Neptunium has no stable isotope, so this crystal is radioactive.", "r²SCAN+rVV10 can choose the wrong magnetic order, or give one to a crystal that really has none."], "values": {"formation_energy_eV_per_atom": -0.794, "energy_above_hull_meV_per_atom": 109, "cohesive_energy_eV_per_atom": 2.79, "band_gap_eV": 0.31, "gap_is_direct": false, "least_direct_gap_eV": 0.41, "density_g_per_cm3": 5.61, "volume_Å3_per_atom": 44.5, "magnetic_order": "antiferromagnetic", "kind_of_order_is_decided_in_this_method": true, "net_moment_μB_per_formula_unit": 0.0, "dimensions_of_bonding": 2, "is_polar": false, "nearest_neighbours_Å": {"Np–I": 2.92, "Tl–I": 3.34}, "neighbours": {"Tl": "6 I (2 at 3.34 and 4 at 3.38 Å) [TlI₆ octahedron, angles 76 to 104°]", "Np": "6 I (2 at 2.92 and 4 at 2.94 Å) [NpI₆ octahedron]", "I1": "1 Np at 2.92 Å and 1 Tl at 3.34 Å", "I2": "1 Np at 2.94 Å and 1 Tl at 3.38 Å"}, "lowest_mixture_of_other_formulas": [{"formula": "Tl2NpI6", "space_group": "P2_1/c", "share_of_atoms": 0.562, "formation_energy_eV_per_atom": -0.984, "structure_is_from": "Alexandria"}, {"formula": "NpI3", "space_group": "P6_3/m", "share_of_atoms": 0.25, "formation_energy_eV_per_atom": -1.396, "structure_is_by_analogy": true}, {"formula": "I2", "share_of_atoms": 0.188}], "energy_above_that_mixture_meV_per_atom": 109}, "structure": {"cell": {"a": 7.986, "b": 12.225, "c": 7.593, "beta": 106.15}, "sites": [["Tl", "2a", 0, 0, 0], ["Np", "2d", 0, 0.5, 0.5], ["I", "4i", 0.2316, 0, 0.6949], ["I", "8j", 0.1906, 0.3302, 0.7508]], "relaxed_in": "r²SCAN+rVV10", "before_relaxation": {"source": "a calculated one from the Alexandria database", "space_group": "C2/m", "cell": {"a": 8.187, "b": 13.234, "c": 7.903, "beta": 106.65}, "sites": [["Tl", "2a", 0, 0, 0], ["Np", "2d", 0, 0.5, 0.5], ["I", "4i", 0.25, 0, 0.7003], ["I", "8j", 0.197, 0.3422, 0.733]]}}, "notes_on_the_results": {"notes": ["Through its 6 I, Tl shares edges with 2 Np, and corners with 2 Np. Through its 6 I, Np shares edges with 2 Tl, and corners with 2 Tl.", "The strongest bonds, judged by their lengths, form layers, and the shortest contact between those is I–I at 4.08 Å.", "Its gap is called direct or indirect in the zone of the magnetic cell, which is twice as large as the crystal's primitive cell and folds its bands. r²SCAN puts the filled 5f levels of neptunium too high and the empty ones too low, so the real gap may be much wider than r²SCAN's, as it was by 1.5 to 2 eV in our tests of three dioxides. The calculation leaves out spin–orbit coupling, which may narrow or close its gap. In our tests on 202 insulators with thallium, it took 0.15 eV off the gap in the median, and up to 1.0.", "Its bands and formation energy have no values with spin–orbit coupling, since the further runs for that didn't find the crystal's gap again, even without the coupling. In r²SCAN+rVV10 their gaps are 0.39 eV with it and 0.36 eV without it, on their own k-mesh."]}, "run_times": {"relaxation_and_ground_state": ["The learned potential PET-OMat, first guess at the structure, which DFT may not use (8 atoms): 12 s on 4 vCPUs (AMD EPYC).", "r²SCAN+rVV10 single point, 8 runs (8 atoms): from 48 s (36 k-points, light settings) to 4.1 min (3×3×3 k-mesh, spin-polarised) on 4 vCPUs (Intel Xeon), summing to 15 min.", "r²SCAN+rVV10 single point, 14 runs (spin-polarised): from 28 s (16 atoms, 18 k-points, light settings) to 6.5 min (32 atoms, 16 k-points, light settings) on 16 vCPUs (Intel Xeon), summing to 22 min.", "r²SCAN+rVV10 relaxation, 6 runs (spin-polarised): from 1.9 min (8 atoms, 5×5×5 k-mesh, 2 steps) to 59 min (16 atoms, 32 k-points, 11 steps) on 16 vCPUs (Intel Xeon), summing to 96 min.", "r²SCAN+rVV10 relaxation (16 atoms, 54 k-points, spin-polarised, 2 steps): 19 min on 32 vCPUs (Intel Xeon).", "r²SCAN+rVV10 single point with band energies, 4 runs (16 atoms, spin-polarised): from 2.4 min to 5.1 min (both of those: 54 k-points, bands at 67 k-points) on 16 vCPUs, summing to 16 min.", "r²SCAN+rVV10+SOC single point with band energies, 2 runs (16 atoms, 24 k-points): 8.8 min (bands at 15 k-points) and 48 min (with a search for the band edges over many further k-points) on 16 vCPUs (AMD EPYC).", "Together these used 62 vCPU-hours."]}}